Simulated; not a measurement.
{"formula": "MgRh4ZnAl2", "space_group": "P4/mmm", "property": "Bader charges", "method": {"name": "r²SCAN, with Bader's analysis of the density", "program": "our DFT code", "known_error": "In our tests on over 100 crystals, our DFT code's and VASP's mean charges of an element differed by 0.01 e in the median, and by about 0.3 e at most, in perchlorates, where our DFT code's match a calculation with all the electrons."}, "notes": ["Sites are numbered by element in the order of the structure's list, and are given only where an element's atoms differ by 0.05 e or more.", "A Bader charge is not an oxidation state: in a salt it's usually smaller, and in an alloy it also counts how the atoms share the space.", "Our own script averages the atoms' charges, and gives any maximum of the density on a bond between two like atoms of a non-metal or metalloid to those atoms.", "Electrons between the atoms, as in an electride, count as an atom's unless the density has a maximum there."], "values": {"mean_charges_e": {"Mg": 1.61, "Rh": -1.49, "Zn": 0.46, "Al": 1.94}, "charges_of_unlike_sites_e": {"Al1": 1.99, "Al2": 1.9}, "mean_basin_volumes_Å3": {"Mg": 4.7, "Rh": 20.3, "Zn": 10.3, "Al": 5.8}}, "structure": {"cell": {"a": 4.239, "c": 6.003}, "sites": [["Mg", "1a", 0, 0, 0], ["Rh", "4i", 0, 0.5, 0.2546], ["Zn", "1d", 0.5, 0.5, 0.5], ["Al", "1b", 0, 0, 0.5], ["Al", "1c", 0.5, 0.5, 0]], "relaxed_in": "r²SCAN", "starting_structure": "a calculated one from the Open Quantum Materials Database"}, "ground_state": {"method": "r²SCAN", "program": "our DFT code", "energy_above_hull_meV_per_atom": 0, "magnetic_order": "none"}, "run_times": {"this_property": ["Our DFT code, r²SCAN single point with Bader charges (8 atoms, 810 k-points): 21 s on 4 vCPUs (AMD EPYC)."]}}